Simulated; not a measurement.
{"material": "Pm-3m NdHg(110) on P-62m Pd₂Ge(10-10)", "family": "joints between two conductors", "design": {"substrate": "Pd2Ge", "film": "NdHg", "fit": 1}, "method": "One abrupt interface between two stoichiometric slabs in vacuum, at 0 K, with the film strained to the substrate. Indices are on the axes of each space group's standard setting. Each crystal was relaxed beforehand in r²SCAN+rVV10 in VASP. The learned potential PET-MAD ranked its faces and endings, and with D3 chose the arrangement, and but for magnetic metals and some other magnets set the film's thinning and inner displacements and each slab's far face, which DFT holds as they are. r²SCAN+rVV10 in our DFT code (PAW, 480 eV, dipole correction) relaxed up to 6 Å on each side of the interface, and the same atoms of each slab alone, for up to three pairs of endings. The values are those of the pair whose joined cell has the lowest energy in that DFT, once their unlike far faces are allowed for. The joined cells have the same atoms, and what one far face costs more than another is taken from single points of the same method, on slabs as wide as one repeat of the ending, which have those far faces, as the potential relaxed them, under the same top.", "check_against_measurements": {"summary": "The works were compared with published values for 30 pairs. The 6 pairs of solid elements, whose values rest on estimated surface energies, were 0.27 J/m² off (root mean square), but the 24 of a metal on a carbide, nitride or boride, mostly measured as liquid drops and then raised by 28% (the median by which the solid metals' calculated surface energies exceed their liquids' measured surface tensions), were 1.3 J/m² too high on average, and their differences hardly beat predicting none (1.15 against 1.26 J/m²). The work functions of 41 faces, nearly all of elements, were 0.31 eV off, and 0.11 eV too low on average. Works between other compounds, and the distance, are unchecked. About a fifth of the library was added after this comparison: most of its magnets, ordered alloys and semimetals, every crystal of over 24 atoms, and those with Pr, Nd or a noble gas.", "properties": {"work of separation": {"bar": "missed, with an error in a change of 1.18 J/m², against a bar of 0.45 and 1.44 for predicting no change", "least_change_taken_as_resolved": "1.45 J/m²"}, "contact potential": {"bar": "missed, with an error in a change of 0.41 eV, against a bar of 0.30 and 0.82 for predicting no change", "least_change_taken_as_resolved": "0.45 eV"}}}, "warnings": ["The 4f electrons of Nd are held in the core, as for a trivalent atom, by pslibrary's PAW files with an added f projector that was set by agreement with VASP.", "Nothing tests how far the two crystals would react in time, or whether this interface could be grown. Other faces, endings or oxygen contents can give very different values."], "caution": "Some of these results are doubtful; see the notes after them.", "substrate": {"formula": "Pd2Ge", "space_group": "P-62m", "lattice_lengths_A": [6.668, 6.668, 3.485], "face": "(10-10)", "cells_in_the_ending": 1, "outer_planes_before_relaxing": "Pd, Ge at 0.3 Å, Pd at 0.7 Å, Pd₂Ge at 2.3 Å", "on_the_relaxed_bare_face": "each element's outermost atom lies at a depth of 0.0 Å for Pd and 0.2 Å for Ge", "bare_work_function_eV": 4.75}, "film": {"formula": "NdHg", "space_group": "Pm-3m", "lattice_lengths_A": [3.8, 3.8, 3.8], "face": "(110)", "cells_in_the_ending": 1, "outer_planes_before_relaxing": "NdHg, NdHg at 2.7 Å", "on_the_relaxed_bare_face": "each element's outermost atom lies at a depth of 0.0 Å for Nd and 0.4 Å for Hg", "note": "The lattice lengths are the unstrained crystal's, and the bare levels the strained film's.", "bare_work_function_eV": 3.26}, "fit": "6 cells of NdHg(110) on 5 of Pd₂Ge(10-10), with [001] along [1-213], in 116.2 Å² and 150 atoms; the film is strained by −0.3% and −4.9% in the plane and +2.7% along its normal", "values": {"work_of_separation_J_per_m2": 2.63, "shortest_distance_across_A": 2.7, "contact_potential_eV": -1.48}, "standard_errors": {"work_of_separation_J_per_m2": 0.04, "contact_potential_eV": 0.03, "shortest_distance_across_A": 0.03}, "definitions": {"work_of_separation_J_per_m2": "The energy to part the interface into two relaxed slabs, with the film still strained.", "shortest_distance_across_A": "The shortest distance between an atom of the substrate and one of the film.", "contact_potential_eV": "The film's work function less the substrate's, on the bare faces that join.", "standard_errors": "Rough allowances for tied endings, a field in a slab, charge in r²SCAN's bands or a semimetal's gap on the k-mesh. They aren't statistical, and leave out the method's own error."}, "search": ["the learned potential PET-MAD, with D3's dispersion, relaxed 30 placings of 3 pairs of endings, and has a work of separation of 2.67 J/m² for this one", "Pd₂Ge ends, before relaxing and in one cell of its face, in Pd, Ge at 0.3 Å, Pd at 0.7 Å, Pd₂Ge at 2.3 Å", "NdHg ends, before relaxing and in one cell of its face, in NdHg, NdHg at 2.7 Å", "the potential has no spin, and was given La in place of Nd"], "other_endings": null, "bonding": "shortest distance across 2.70 Å (Hg–Pd, the film's atom first); contacts within 1.17 times their covalent radii and 0.7 Å of both atoms' shortest: Hg–Pd 7.7 per nm² at 2.70–3.04 Å, Nd–Pd 13.8 per nm² at 2.80–3.45 Å, Hg–Ge 1.7 per nm² at 2.87–2.95 Å, Nd–Ge 6.9 per nm² at 2.96–3.42 Å", "structure": {"cell_A": [[3.485, 6.668, 0.0], [-13.939, 6.668, 0.0], [0.0, 0.0, 38.4]], "symbols": "Pd Ge Pd Pd Pd Ge Pd Ge Pd Pd Ge Pd Pd Pd Ge Pd Ge Pd Pd Ge Pd Pd Pd Ge Pd Ge Pd Pd Ge Pd Pd Pd Ge Pd Ge Pd Pd Ge Pd Pd Pd Ge Pd Ge Pd Pd Ge Pd Pd Pd Ge Pd Ge Pd Pd Ge Pd Pd Pd Ge Pd Ge Pd Pd Ge Pd Pd Pd Ge Pd Ge Pd Pd Ge Pd Pd Pd Ge Pd Ge Pd Pd Ge Pd Pd Pd Ge Pd Ge Pd Nd Hg Nd Hg Nd Hg Nd Hg Nd Hg Nd Hg Nd Hg Nd Hg Nd Hg Nd Hg Nd Hg Nd Hg Nd Hg Nd Hg Nd Hg Nd Hg Nd Hg Nd Hg Nd Hg Nd Hg Nd Hg Nd Hg Nd Hg Nd Hg Nd Hg Nd Hg Nd Hg Nd Hg Nd Hg Nd Hg", "substrate_atoms": 90, "positions_from_the_learned_potential_A": [[-10.46, 8.39, 7.23], [-12.2, 6.64, 7.42], [-8.71, 10.84, 7.68], [-10.46, 12.61, 9.24], [-8.72, 8.26, 9.39], [-10.46, 10.03, 9.22], [-8.71, 10.9, 10.81], [-8.71, 6.66, 11.22], [-10.45, 8.74, 11.6], [-10.43, 12.06, 12.75], [-8.72, 10.02, 13.12], [-8.84, 7.55, 13.53], [-10.37, 9.43, 15.11], [-8.44, 11.69, 14.98], [-10.32, 6.98, 15.48], [-8.29, 7.63, 17.04], [-8.47, 10.14, 16.95], [-10.46, 11.65, 17.04], [-6.97, 8.39, 7.23], [-8.71, 6.64, 7.42], [-8.71, 4.18, 7.68], [-10.46, 5.94, 9.24], [-5.23, 8.26, 9.39], [-6.97, 10.03, 9.22], [-8.71, 4.23, 10.81], [-5.22, 6.66, 11.22], [-6.97, 8.74, 11.6], [-10.46, 5.41, 12.6], [-5.22, 9.96, 13.08], [-5.19, 7.52, 13.53], [-7.03, 9.2, 14.9], [-8.91, 4.96, 14.84], [-7.03, 6.65, 14.99], [-5.22, 7.49, 16.59], [-5.44, 9.95, 16.7], [-10.25, 5.35, 17.35], [-3.49, 8.39, 7.23], [-5.23, 6.64, 7.42], [-5.23, 4.18, 7.68], [-6.97, 5.94, 9.24], [-1.75, 8.26, 9.39], [-6.97, 3.36, 9.22], [-5.23, 4.23, 10.81], [-1.74, 6.66, 11.22], [-3.49, 8.74, 11.6], [-6.97, 5.37, 12.76], [-5.19, 3.36, 13.14], [-1.7, 7.59, 13.56], [-3.49, 9.35, 15.0], [-5.18, 4.94, 15.04], [-3.41, 6.66, 15.09], [-2.04, 7.64, 16.94], [-5.21, 3.46, 17.08], [-7.16, 5.06, 17.03], [-0.0, 1.72, 7.23], [1.74, 6.64, 7.42], [1.74, 4.18, 7.68], [-0.0, 5.94, 9.24], [-12.2, 8.26, 9.39], [-0.0, 3.36, 9.22], [1.74, 4.23, 10.81], [-12.19, 6.66, 11.22], [-0.0, 2.07, 11.6], [-0.03, 5.43, 12.66], [-12.19, 9.97, 13.09], [-12.01, 7.54, 13.59], [0.01, 2.54, 14.91], [1.6, 4.96, 14.88], [-10.38, 13.24, 14.93], [-12.38, 7.44, 16.81], [1.53, 3.34, 16.82], [-0.03, 5.29, 17.23], [-3.49, 1.72, 7.23], [-1.74, 6.64, 7.42], [-1.75, 4.18, 7.68], [-3.49, 5.94, 9.24], [-1.75, 1.59, 9.39], [-3.49, 3.36, 9.22], [-1.74, 4.23, 10.81], [1.74, 6.66, 11.22], [-3.49, 2.07, 11.6], [-3.45, 5.38, 12.76], [-1.77, 3.32, 13.1], [1.66, 7.54, 13.56], [-3.49, 2.64, 15.24], [-1.65, 4.91, 14.96], [-0.06, 6.84, 15.27], [-1.49, 0.75, 16.66], [-1.58, 3.26, 16.89], [-3.3, 5.09, 17.33], [-4.11, 9.98, 31.17], [-4.4, 3.87, 30.66], [-1.79, 8.87, 27.92], [-6.72, 4.98, 28.47], [-4.12, 9.98, 25.2], [-4.41, 3.87, 25.2], [-1.77, 8.76, 22.29], [-6.78, 4.93, 22.1], [-3.97, 9.71, 19.31], [-4.32, 3.99, 19.93], [0.53, 7.76, 31.17], [0.25, 1.65, 30.66], [2.86, 6.64, 27.92], [-2.07, 2.76, 28.47], [0.52, 7.76, 25.2], [0.23, 1.65, 25.2], [2.74, 6.72, 22.06], [-2.12, 2.81, 22.54], [0.19, 7.96, 18.79], [0.05, 1.53, 19.13], [-8.76, 12.2, 31.17], [-9.05, 6.09, 30.66], [-6.44, 11.09, 27.92], [-11.37, 7.21, 28.47], [-8.77, 12.2, 25.2], [-9.06, 6.09, 25.2], [-6.47, 11.08, 22.29], [-11.38, 7.16, 22.47], [-8.82, 12.2, 19.5], [-8.96, 6.01, 19.68], [-5.86, 6.65, 31.17], [-2.66, 7.2, 30.66], [-3.53, 5.53, 27.92], [-4.98, 8.32, 28.47], [-5.86, 6.65, 25.2], [-2.67, 7.2, 25.2], [-3.65, 5.61, 22.5], [-5.0, 8.38, 22.44], [-5.89, 6.55, 19.09], [-2.77, 6.91, 19.64], [-1.21, 4.42, 31.17], [1.99, 4.98, 30.66], [1.11, 3.31, 27.92], [-0.33, 6.1, 28.47], [-1.22, 4.42, 25.2], [1.98, 4.98, 25.2], [1.18, 3.19, 22.04], [-0.32, 6.0, 22.55], [-1.13, 4.35, 19.8], [1.93, 5.11, 19.38], [-10.5, 8.87, 31.17], [-7.3, 9.43, 30.66], [-8.18, 7.76, 27.92], [-9.62, 10.54, 28.47], [-10.51, 8.87, 25.2], [-7.32, 9.43, 25.2], [-8.19, 7.82, 22.23], [-9.69, 10.59, 22.48], [-10.49, 8.73, 18.83], [-7.28, 9.41, 19.54]], "relaxed_positions_A": [[-10.46, 8.39, 7.23], [-12.2, 6.64, 7.42], [-8.71, 10.84, 7.68], [-10.46, 12.61, 9.24], [-8.72, 8.26, 9.39], [-10.46, 10.03, 9.22], [-8.71, 10.9, 10.81], [-8.71, 6.66, 11.22], [-10.45, 8.74, 11.6], [-10.42, 12.05, 12.75], [-8.71, 10.01, 13.13], [-8.82, 7.55, 13.53], [-10.37, 9.38, 15.14], [-8.47, 11.64, 15.01], [-10.35, 6.92, 15.45], [-8.36, 7.6, 17.03], [-8.54, 10.09, 16.99], [-10.49, 11.63, 17.08], [-6.97, 8.39, 7.23], [-8.71, 6.64, 7.42], [-8.71, 4.18, 7.68], [-10.46, 5.94, 9.24], [-5.23, 8.26, 9.39], [-6.97, 10.03, 9.22], [-8.71, 4.23, 10.81], [-5.22, 6.66, 11.22], [-6.97, 8.74, 11.6], [-10.47, 5.43, 12.63], [-5.21, 9.96, 13.08], [-5.21, 7.52, 13.52], [-7.01, 9.19, 14.94], [-8.9, 4.92, 14.89], [-7.03, 6.62, 15.02], [-5.23, 7.48, 16.6], [-5.45, 9.92, 16.76], [-10.3, 5.31, 17.35], [-3.49, 8.39, 7.23], [-5.23, 6.64, 7.42], [-5.23, 4.18, 7.68], [-6.97, 5.94, 9.24], [-1.75, 8.26, 9.39], [-6.97, 3.36, 9.22], [-5.23, 4.23, 10.81], [-1.74, 6.66, 11.22], [-3.49, 8.74, 11.6], [-6.98, 5.37, 12.78], [-5.2, 3.35, 13.15], [-1.71, 7.59, 13.56], [-3.52, 9.33, 15.0], [-5.17, 4.91, 15.05], [-3.43, 6.66, 15.09], [-2.03, 7.64, 16.91], [-5.23, 3.43, 17.11], [-7.14, 5.05, 17.08], [-0.0, 1.72, 7.23], [1.74, 6.64, 7.42], [1.74, 4.18, 7.68], [-0.0, 5.94, 9.24], [-12.2, 8.26, 9.39], [-0.0, 3.36, 9.22], [1.74, 4.23, 10.81], [-12.19, 6.66, 11.22], [-0.0, 2.07, 11.6], [-0.03, 5.44, 12.7], [-12.17, 9.98, 13.1], [-12.04, 7.56, 13.59], [0.01, 2.56, 14.93], [1.64, 4.94, 14.91], [-10.37, 13.24, 14.94], [-12.38, 7.45, 16.83], [1.53, 3.31, 16.85], [-0.03, 5.25, 17.22], [-3.49, 1.72, 7.23], [-1.74, 6.64, 7.42], [-1.75, 4.18, 7.68], [-3.49, 5.94, 9.24], [-1.75, 1.59, 9.39], [-3.49, 3.36, 9.22], [-1.74, 4.23, 10.81], [1.74, 6.66, 11.22], [-3.49, 2.07, 11.6], [-3.46, 5.39, 12.76], [-1.77, 3.32, 13.11], [1.67, 7.55, 13.55], [-3.49, 2.59, 15.28], [-1.7, 4.88, 14.99], [-0.06, 6.79, 15.25], [-1.49, 0.75, 16.66], [-1.62, 3.24, 16.9], [-3.34, 5.11, 17.36], [-4.11, 9.97, 30.92], [-4.4, 3.86, 30.4], [-1.79, 8.86, 27.67], [-6.72, 4.98, 28.21], [-4.12, 9.97, 24.95], [-4.41, 3.86, 24.95], [-1.75, 8.78, 22.16], [-6.73, 4.97, 22.03], [-3.98, 9.74, 19.32], [-4.32, 3.94, 19.86], [0.53, 7.75, 30.92], [0.25, 1.64, 30.4], [2.86, 6.64, 27.67], [-2.07, 2.75, 28.21], [0.52, 7.75, 24.95], [0.23, 1.64, 24.95], [2.72, 6.75, 21.95], [-2.13, 2.82, 22.39], [0.18, 7.86, 18.83], [0.05, 1.52, 19.11], [-8.76, 12.2, 30.92], [-9.05, 6.08, 30.4], [-6.44, 11.08, 27.67], [-11.37, 7.2, 28.21], [-8.77, 12.2, 24.95], [-9.06, 6.08, 24.95], [-6.4, 11.09, 22.12], [-11.4, 7.12, 22.24], [-8.84, 12.18, 19.46], [-8.94, 6.03, 19.57], [-5.85, 6.64, 30.92], [-2.66, 7.2, 30.4], [-3.53, 5.53, 27.67], [-4.98, 8.31, 28.21], [-5.86, 6.64, 24.95], [-2.67, 7.19, 24.95], [-3.62, 5.64, 22.31], [-5.0, 8.36, 22.28], [-5.9, 6.57, 19.16], [-2.79, 6.93, 19.57], [-1.21, 4.42, 30.92], [1.99, 4.97, 30.4], [1.11, 3.3, 27.67], [-0.33, 6.09, 28.21], [-1.22, 4.42, 24.95], [1.98, 4.97, 24.95], [1.27, 3.22, 22.03], [-0.34, 6.0, 22.34], [-1.19, 4.32, 19.73], [1.88, 5.06, 19.38], [-10.5, 8.86, 30.92], [-7.3, 9.42, 30.4], [-8.18, 7.75, 27.67], [-9.62, 10.53, 28.21], [-10.51, 8.86, 24.95], [-7.32, 9.42, 24.95], [-8.23, 7.84, 22.07], [-9.62, 10.65, 22.32], [-10.53, 8.75, 18.95], [-7.26, 9.43, 19.48]], "largest_force_eV_per_A": 0.051}, "notes_on_the_results": {"warnings": ["In the joined cell, through much of the slab of NdHg, some distances between neighbours have changed by about 0.4 Å beyond any strain, so it may no longer have the structure that is named.", "The comparison with measurements ranked the pairs of endings by their works of separation less the learned potential's costs of cutting their faces, and wasn't repeated with this ranking.", "Another pair of endings ties with the first in this ranking, so its values could have come first."], "why_null": "Values of other_endings that aren't known to be sound are left out."}, "run_times": ["structure search with the learned potential PET-MAD and D3 (150 atoms): 180 s on 16 vCPUs (Intel Xeon).", "r²SCAN+rVV10 relaxation of a slab in our DFT code, 7 runs (60 to 150 atoms): 122 to 732 s each on 16 vCPUs (AMD EPYC, Intel Xeon).", "r²SCAN+rVV10 single point of a slab in our DFT code, 7 runs (60 to 150 atoms): 101 to 1,050 s each on 16 vCPUs (AMD EPYC, Intel Xeon).", "r²SCAN+rVV10 single points of two or three slabs that differ in their far faces, for the ranking, in our DFT code, 2 runs (18 to 27 atoms): 99 to 127 s each on 16 vCPUs (Intel Xeon)."]}